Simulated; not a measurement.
{"subject": "In₂O₃ with Sb on 6.25% of the In sites (1.9×10²¹ cm⁻³)", "series": ["Dopants on 6.25% of the In sites of In₂O₃ (1.9×10²¹ cm⁻³)", "Sb on In in In₂O₃"], "host": {"name": "In₂O₃", "space_group": "Ia-3", "conventional_vectors_ang": {"a": [0.0, 0.0, -10.157], "b": [0.0, 10.157, 0.0], "c": [10.157, 0.0, 0.0]}, "about": "Its lattice was relaxed beforehand in our DFT code, with r²SCAN.", "conduction_edge_at": "Γ", "valence_edge_at": "0.19 of the way from Γ to H"}, "cell": {"about": "One neutral dopant in a periodic cell with the undoped lattice, so the dopants form an ordered array, all of them substitutional, with no pairs, clusters or compensating defects. It doesn't show whether so much can be dissolved, or how much of it would be active in a real sample. In particular, one neutral dopant can't form a negative DX centre by taking another's electron.", "formula": "In15O24Sb", "nearest_dopants_apart_ang": 8.8, "vectors_ang": [[-5.078, 5.078, 5.078], [5.078, -5.078, 5.078], [5.078, 5.078, -5.078]]}, "structure": {"method": "r²SCAN in VASP 6.6.1 (our patched build), on a k-mesh of 3×3×3, through Γ, with our own optimiser. PBEsol first relaxed 12 starts with no symmetry in a cell of 80 atoms: the dopant on each of the 2 distinct sites, and on the best one or two, with its neighbours moved out or in, with a bond broken in either of two ways, and shaken. r²SCAN then relaxed the lowest few there, each with the symmetry that it nearly had, and the best once more with no symmetry and a bond stretched. That search was repeated in a cell of 40 atoms, where free electrons cost more, and its best form, if new, was tried too. The lowest, and up to five others that might be lower at this concentration, were then relaxed in this cell. A form with less symmetry is taken only if it's lower by about 0.03 eV. In r²SCAN, a dopant whose valence differs from the replaced atom's began with a moment, and unless one is given lost it, or was lower without it. A hybrid's own relaxation, which wasn't run, might trap a carrier that this leaves free.", "known_error": "The search can miss a lower form for a dopant with two or more spare electrons. ", "site": "In 8b, beside 6 O", "point_group": "-3", "keeps_the_site's_symmetry": true, "dopant's_move_ang": 0.0, "bonds_ang": ["O 2.226", "O 2.226", "O 2.226", "O 2.226", "O 2.226", "O 2.226"], "the_replaced_atom's_bonds_ang": ["O 2.183", "O 2.183", "O 2.183", "O 2.183", "O 2.183", "O 2.183"], "atoms_near_the_dopant_ang": ["Sb 0.000 0.000 0.000", "O 1.008 -1.457 -1.348", "O -1.008 1.457 1.348", "O -1.348 1.008 -1.457", "O 1.348 -1.008 1.457", "O -1.457 -1.348 1.008", "O 1.457 1.348 -1.008", "In 2.220 -0.016 -2.565", "In -2.220 0.016 2.565", "In -2.565 2.220 -0.016", "In 2.565 -2.220 0.016", "In -0.016 -2.565 2.220", "In 0.016 2.565 -2.220", "In 2.888 0.004 2.552", "In -2.888 -0.004 -2.552", "In 2.552 2.888 0.004", "In -2.552 -2.888 -0.004", "In 0.004 2.552 2.888", "In -0.004 -2.552 -2.888", "O 0.972 3.644 1.335", "O -1.335 -0.972 -3.644", "O -3.644 -1.335 -0.972", "O -0.972 -3.644 -1.335", "O 1.335 0.972 3.644", "O 3.644 1.335 0.972", "O 0.970 1.417 -3.743", "O -0.969 -1.417 3.743", "O -3.743 0.969 1.417", "O 3.743 -0.970 -1.417", "O 1.417 -3.743 0.970", "O -1.417 3.743 -0.969"]}, "lattice_strain": {"method": "r²SCAN in VASP 6.6.1 (our patched build): the doped cell's stress, less the undoped cell's and corrected for the plane waves' cutoff and the forces left on its atoms, over the host's stiffness. This is the strain that would free the cell, to first order, averaged over the dopant's orientations. It includes the free carriers' own effect. The bands below are at the undoped lattice, and the gap's further change is the undoped host's under this strain, in r²SCAN.", "known_error": "Against measured lattices, for 17 dopants in Si, Ge, diamond, GaAs, GaSb and two oxides, the median error in the strain over the dopants' density was 0.25 Å³, or 9%, with every sign right, which passed our check. In those oxides, Nb's in SrTiO₃ was 1% too large, and Sn's in In₂O₃ 37% too small. It has no layered host.", "mean_linear_strain_percent": 0.398, "linear_strain_over_the_dopants'_density_ang3": 2.09, "gap's_further_change_eV": -0.068}, "bands": {"method": "Each method is a self-consistent run in VASP 6.6.1 (our patched build) on the structure above, with a Gaussian smearing of 0.08 eV and no spin–orbit coupling. Our own script unfolds its orbitals by projecting them on the host's Bloch states. A doped cell's band edge is where most of the weight of the host's edge state has gone, so the dopant's own states may lie in the gap beyond it. Where the dopant splits degenerate states, an edge or valley is the mean of those that fold onto one k-point of the cell. Changes are from the same cell with no dopant, and an edge's own shift is against the mean potential at the cores of the host's atoms beyond the dopant's neighbours. A share on an atom is that of the weight within all the atoms' spheres. Carriers count as free where over half of their orbital (or 35%, if that gives a whole number of them) lies on the host's few states nearest the edge, or nearly all on its nearest dozen, and the edge itself holds some. Two filled orbitals that share one such state evenly count as one. The plane waves reach 430 eV, with the PAW files In_d_GW, O_GW and Sb_GW. Levels are from the doped cell's valence edge, and their ranges are over the k-points that were run. The dopant's own are the states with over a quarter of their weight on it, within the energies that were looked at. For these levels, an edge that isn't well defined is taken as the undoped cell's, aligned by the potential at the cores, or, in a cell with no free carriers or partly filled band, as its lowest empty level, if that is higher.", "known_error": "Which of a dopant's carriers are bound, and its own levels, weren't checked against measurements, and one dopant in a cell can't be a mixture of charge states. Mo on 6.25% of In₂O₃'s In sites has no free electrons here in HSE06, though measured Mo-doped films have 2 to 5×10²⁰ cm⁻³. In our tests on F in ZnO and Al in Si, a cutoff of 620 eV with finer grids moved the meta-GGAs' change of gap, Fermi level and mass by at most 1%. For Al in 54 atoms of Si, a finer k-mesh moved HSE06's by 3%, 1% and under 1%. The array's shape matters. For 147 dopants in two shapes of cell, scaled to one concentration, r²SCAN's change of gap differed by a median of 0.012 eV (28% of it), and for one in ten by over 0.04 eV, or more than its own size. ", "HSE06, a screened hybrid": {"k_mesh": "2×2×2, shifted off Γ", "spin": "It was run without spin.", "outcome": "It gives no free carriers.", "undoped_gap_eV": 2.587, "conduction_edge": {"note": "It isn't well defined, since the dopant spreads its weight over levels that lie well apart.", "split_between": [{"shift_eV": -1.021, "weight_percent": 68}, {"shift_eV": 1.332, "weight_percent": 30}]}, "valence_edge": {"shift_eV": -0.068, "weight_kept_percent": 95, "on_the_dopant_percent": 0.3, "split_between": [{"shift_eV": -0.092, "weight_percent": 40}, {"shift_eV": -0.048, "weight_percent": 54}]}, "gap_between_the_cell's_filled_and_empty_bands_at_the_k_points_run_eV": 1.367, "impurity_bands_in_the_gap": [{"range_at_its_few_k_points_eV": [1.63, 2.62], "on_the_dopant_percent": 31, "on_its_neighbours_percent": 47, "can_hold_electrons": 2}], "dopant's_own_levels": [{"shell": "s", "range_at_its_few_k_points_eV": [2.37, 2.59], "on_the_dopant_percent": 31}], "energies_looked_at_eV": [-1.1, 7.5], "notes": ["Its k-mesh is too coarse to give a wide band's mean level or filling, and may part one such band into several entries."]}, "r²SCAN, a meta-GGA": {"k_mesh": "5×5×5, through Γ", "spin": "It was run without spin.", "outcome": "It gives no free carriers.", "undoped_gap_eV": 1.647, "conduction_edge": {"note": "It isn't well defined, since the dopant spreads its weight over levels that lie well apart.", "split_between": [{"shift_eV": -0.61, "weight_percent": 78}, {"shift_eV": 1.497, "weight_percent": 20}]}, "valence_edge": {"shift_eV": -0.07, "weight_kept_percent": 95, "on_the_dopant_percent": 0.3}, "gap_between_the_cell's_filled_and_empty_bands_at_the_k_points_run_eV": 0.956, "impurity_bands_in_the_gap": [{"range_eV": [1.11, 2.26], "filled_percent": 100, "on_the_dopant_percent": 28, "on_its_neighbours_percent": 46, "can_hold_electrons": 2}], "dopant's_own_levels": [{"shell": "s", "lies": "in the gap", "mean_eV": 2.12, "range_eV": [1.9, 2.26], "filled_percent": 100, "on_the_dopant_percent": 30}], "energies_looked_at_eV": [-1.1, 6.7]}, "TASK, a meta-GGA made for band gaps": {"k_mesh": "5×5×5, through Γ", "spin": "It was run without spin.", "outcome": "It gives no free carriers.", "undoped_gap_eV": 2.665, "conduction_edge": {"note": "It isn't well defined, since the dopant spreads its weight over levels that lie well apart.", "split_between": [{"shift_eV": -0.936, "weight_percent": 64}, {"shift_eV": 1.145, "weight_percent": 34}]}, "valence_edge": {"shift_eV": -0.057, "weight_kept_percent": 95, "on_the_dopant_percent": 0.3, "split_between": [{"shift_eV": -0.082, "weight_percent": 43}, {"shift_eV": -0.035, "weight_percent": 52}]}, "gap_between_the_cell's_filled_and_empty_bands_at_the_k_points_run_eV": 1.268, "impurity_bands_in_the_gap": [{"mean_eV": 2.44, "range_eV": [1.79, 2.6], "filled_percent": 100, "on_the_dopant_percent": 32, "on_its_neighbours_percent": 50, "can_hold_electrons": 2}], "dopant's_own_levels": [{"shell": "s", "lies": "in the gap", "mean_eV": 2.45, "range_eV": [2.06, 2.6], "filled_percent": 100, "on_the_dopant_percent": 32}], "energies_looked_at_eV": [-1.1, 7.4]}, "LAK, a meta-GGA made for gaps and bonding": {"k_mesh": "5×5×5, through Γ", "spin": "It was run without spin.", "outcome": "It gives no free carriers.", "undoped_gap_eV": 1.915, "conduction_edge": {"note": "It isn't well defined, since the dopant spreads its weight over levels that lie well apart.", "split_between": [{"shift_eV": -0.646, "weight_percent": 76}, {"shift_eV": 1.461, "weight_percent": 22}]}, "valence_edge": {"shift_eV": -0.069, "weight_kept_percent": 95, "on_the_dopant_percent": 0.3}, "gap_between_the_cell's_filled_and_empty_bands_at_the_k_points_run_eV": 1.015, "impurity_bands_in_the_gap": [{"range_eV": [1.34, 2.43], "filled_percent": 100, "on_the_dopant_percent": 30, "on_its_neighbours_percent": 45, "can_hold_electrons": 2}], "dopant's_own_levels": [{"shell": "s", "lies": "in the gap", "mean_eV": 2.29, "range_eV": [2.08, 2.43], "filled_percent": 100, "on_the_dopant_percent": 31}], "energies_looked_at_eV": [-1.1, 6.9]}}, "run_times": ["PBEsol relaxation of a doped cell in VASP, 25 runs (40 to 80 atoms): 95 to 2,165 s each on 8 vCPUs (AMD EPYC, Intel Xeon).", "r²SCAN relaxation of a doped cell in VASP, 9 runs (40 to 80 atoms): 1,078 to 4,376 s each on 32 vCPUs (AMD EPYC, Intel Xeon).", "r²SCAN relaxation of a doped cell in VASP, 7 runs (40 atoms): 198 to 3,810 s each on 16 vCPUs (AMD EPYC).", "r²SCAN bands of the doped cell in VASP (40 atoms): 1,592 s on 16 vCPUs (AMD EPYC).", "r²SCAN stress of the doped cell in VASP (40 atoms): 1,191 s on 16 vCPUs (AMD EPYC).", "r²SCAN stress of the undoped cell in VASP (40 atoms): 1,062 s on 16 vCPUs (AMD EPYC).", "r²SCAN bands of the undoped cell in VASP (40 atoms): 1,130 s on 16 vCPUs (AMD EPYC).", "r²SCAN bands of the undoped cell with carriers in a uniform background in VASP (40 atoms): 519 s on 16 vCPUs (AMD EPYC).", "TASK bands of the doped cell in VASP (40 atoms): 2,303 s on 16 vCPUs (AMD EPYC).", "TASK bands of the undoped cell in VASP (40 atoms): 999 s on 16 vCPUs (Intel Xeon).", "LAK bands of the doped cell in VASP (40 atoms): 1,737 s on 16 vCPUs (AMD EPYC).", "LAK bands of the undoped cell in VASP (40 atoms): 787 s on 16 vCPUs (AMD EPYC).", "LAK bands of the undoped cell with carriers in a uniform background in VASP (40 atoms): 1,095 s on 16 vCPUs (AMD EPYC).", "HSE06 bands of the doped cell in VASP (40 atoms): 2,610 s on 32 vCPUs (AMD EPYC).", "HSE06 bands of the undoped cell in VASP (40 atoms): 2,275 s on 32 vCPUs (AMD EPYC).", "HSE06 bands of the undoped cell with carriers in a uniform background in VASP (40 atoms): 2,623 s on 32 vCPUs (AMD EPYC)."]}